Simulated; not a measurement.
{"material": "amorphous Si₀.₉Be₀.₁O₁.₉ on 4H-SiC", "family": "amorphous insulators on GaN and silicon carbide", "design": {"channel": "4H-SiC", "host": "Si", "guest": "Be", "share": 0.1, "nitrogen": 0}, "what": "one periodic stack of amorphous Si₀.₉Be₀.₁O₁.₉ and 4H-SiC(0001), with two interfaces", "formula": "Be4C120H24O84Si154", "method": "Quenched from the melt with the learned potential PET-MAD, and partly relaxed in r²SCAN with the channel's inner planes held. The barriers use this stack's line-up, HSE06 edges for the channel, and dielectric-dependent PBE0 edges for the vibrating glass. The channel is two mirrored halves, whose backs are capped with hydrogen and face each other across a gap.", "check_against_measurements": {"summary": "Barriers for holes were compared with 18 photoemission values from three groups, mostly of simple oxides on GaN. A change of insulator within one group's values was 0.63 eV off, against 1.03 eV for predicting no change, but among the metal oxides alone it was hardly better than predicting no change. Barriers for electrons failed the same check (1.6 eV off, no better than no change), and oxynitrides, the interface's own dipole and the other properties are unchecked.", "properties": {"barrier for holes": {"bar": "missed, with an error in a change of 0.63 eV, where 0.5 was allowed and predicting no change gives 1.03", "least_change_taken_as_resolved": "0.65 eV"}}, "failed": {"barrier for electrons": "an error in a change of 1.63 eV, against a bar of 0.50 and 1.60 for predicting no change"}}, "known_limit": "Against 12 measured cases on GaN and SiC, ten of this method's conduction edges were within about 0.8 eV, as often high as low. MgO's was about 3 eV too low, and that of an oxide of Al and Ti 1.5 eV too high. So a change in the barrier for electrons between insulators was no better than predicting none.", "caveats": ["By our own rule, a cell is partly crystallised if its cations' strongest Bragg peak is over half a perfect crystal's. Glassy ones have 0.15 to 0.4 of it, and some lie between.", "The hybrid's gaps of these glasses can miss those of real films by about 2 eV either way. Silica's is 9.9 eV against a measured 8.9 (Afanas'ev and Stesmans, 2000), and MgO's barriers on GaN are 2.3 eV for holes and 0.1 for electrons, against a measured 1.2 and 2.8 (Supardan and colleagues, 2019)."], "against_photoemission": "This very pair wasn't compared. In the check's SiO₂ on 4H-SiC, the insulator's conduction edge over the channel's valence edge is 0.13 eV above one group's measured value, and the barrier for holes is 0.88 eV above one group's measured value. This design may miss by another amount.", "quench_ps": 13.8, "partly_crystallised": false, "strongest_bragg_peak_of_the_cations": 0.275, "barriers_ev": {"electrons": 2.991, "holes": 3.381}, "r2scan_gap_at_one_k_point_ev": 2.646, "largest_force_left_ev_angstrom": 0.108, "structure_from_learned_potential": {"lattice_angstrom": [[9.228, 5.328, 0.0], [-9.228, 5.328, 0.0], [0.0, 0.0, 45.703]], "sites_fractional": [["Si", 0.9904, 0.4969, 0.5981], ["Si", 0.1673, 0.8368, 0.5991], ["Si", 0.0006, 0.0088, 0.5994], ["Si", 0.1675, 0.3358, 0.596], ["Si", 0.3221, 0.661, 0.6009], ["Si", 0.3389, 0.1798, 0.6014], ["Si", 0.5025, 0.5068, 0.5981], ["Si", 0.6658, 0.8405, 0.6], ["Si", 0.5047, 0.0132, 0.6027], ["Si", 0.6644, 0.3431, 0.5986], ["Si", 0.8416, 0.6772, 0.601], ["Si", 0.8373, 0.1723, 0.5982], ["C", 0.1614, 0.6661, 0.586], ["C", 0.3361, 0.008, 0.5882], ["C", 0.1698, 0.1699, 0.5855], ["C", 0.3354, 0.5055, 0.585], ["C", 0.4935, 0.8361, 0.5888], ["C", 0.4993, 0.3391, 0.5843], ["C", 0.6716, 0.6749, 0.5871], ["C", 0.8323, 0.004, 0.5853], ["C", 0.6691, 0.1746, 0.5865], ["C", 0.8312, 0.5072, 0.5853], ["C", 0.0028, 0.8414, 0.5859], ["C", 0.0006, 0.3372, 0.584], ["Si", 0.1658, 0.6663, 0.5445], ["Si", 0.3343, 0.002, 0.5455], ["Si", 0.1677, 0.1665, 0.5443], ["Si", 0.334, 0.5014, 0.544], ["Si", 0.4982, 0.8339, 0.5457], ["Si", 0.4994, 0.3338, 0.5439], ["Si", 0.6682, 0.6683, 0.545], ["Si", 0.8331, 0.0004, 0.5443], ["Si", 0.6666, 0.1677, 0.5448], ["Si", 0.8327, 0.5015, 0.5442], ["Si", 0.0002, 0.8346, 0.5446], ["Si", 0.9998, 0.3339, 0.5435], ["C", 0.1667, 0.5, 0.5309], ["C", 0.3333, 0.8333, 0.5309], ["C", 0.1667, 1.0, 0.5309], ["C", 0.3333, 0.3333, 0.5309], ["C", 0.5, 0.6667, 0.5309], ["C", 0.5, 0.1667, 0.5309], ["C", 0.6667, 0.5, 0.5309], ["C", 0.8333, 0.8333, 0.5309], ["C", 0.6667, 1.0, 0.5309], ["C", 0.8333, 0.3333, 0.5309], ["C", 0.0, 0.6667, 0.5309], ["C", 0.0, 0.1667, 0.5309], ["Si", 0.1667, 0.5, 0.4894], ["Si", 0.3333, 0.8333, 0.4894], ["Si", 0.1667, 1.0, 0.4894], ["Si", 0.3333, 0.3333, 0.4894], ["Si", 0.5, 0.6667, 0.4894], ["Si", 0.5, 0.1667, 0.4894], ["Si", 0.6667, 0.5, 0.4894], ["Si", 0.8333, 0.8333, 0.4894], ["Si", 0.6667, 1.0, 0.4894], ["Si", 0.8333, 0.3333, 0.4894], ["Si", 0.0, 0.6667, 0.4894], ["Si", 0.0, 0.1667, 0.4894], ["C", 0.1667, 0.6667, 0.4756], ["C", 0.3333, 0.0, 0.4756], ["C", 0.1667, 0.1667, 0.4756], ["C", 0.3333, 0.5, 0.4756], ["C", 0.5, 0.8333, 0.4756], ["C", 0.5, 0.3333, 0.4756], ["C", 0.6667, 0.6667, 0.4756], ["C", 0.8333, 0.0, 0.4756], ["C", 0.6667, 0.1667, 0.4756], ["C", 0.8333, 0.5, 0.4756], ["C", 0.0, 0.8333, 0.4756], ["C", 0.0, 0.3333, 0.4756], ["Si", 0.1667, 0.6667, 0.4343], ["Si", 0.3333, 0.0, 0.4343], ["Si", 0.1667, 0.1667, 0.4343], ["Si", 0.3333, 0.5, 0.4343], ["Si", 0.5, 0.8333, 0.4343], ["Si", 0.5, 0.3333, 0.4343], ["Si", 0.6667, 0.6667, 0.4343], ["Si", 0.8333, 0.0, 0.4343], ["Si", 0.6667, 0.1667, 0.4343], ["Si", 0.8333, 0.5, 0.4343], ["Si", 0.0, 0.8333, 0.4343], ["Si", 0.0, 0.3333, 0.4343], ["C", 1.0, 0.5, 0.4207], ["C", 0.1667, 0.8333, 0.4207], ["C", 0.0, 0.0, 0.4207], ["C", 0.1667, 0.3333, 0.4207], ["C", 0.3333, 0.6667, 0.4207], ["C", 0.3333, 0.1667, 0.4207], ["C", 0.5, 0.5, 0.4207], ["C", 0.6667, 0.8333, 0.4207], ["C", 0.5, 1.0, 0.4207], ["C", 0.6667, 0.3333, 0.4207], ["C", 0.8333, 0.6667, 0.4207], ["C", 0.8333, 0.1667, 0.4207], ["Si", 1.0, 0.5, 0.3792], ["Si", 0.1667, 0.8333, 0.3792], ["Si", 0.0, 0.0, 0.3792], ["Si", 0.1667, 0.3333, 0.3792], ["Si", 0.3333, 0.6667, 0.3792], ["Si", 0.3333, 0.1667, 0.3792], ["Si", 0.5, 0.5, 0.3792], ["Si", 0.6667, 0.8333, 0.3792], ["Si", 0.5, 1.0, 0.3792], ["Si", 0.6667, 0.3333, 0.3792], ["Si", 0.8333, 0.6667, 0.3792], ["Si", 0.8333, 0.1667, 0.3792], ["C", 0.1667, 0.6667, 0.3654], ["C", 0.3333, 0.0, 0.3654], ["C", 0.1667, 0.1667, 0.3654], ["C", 0.3333, 0.5, 0.3654], ["C", 0.5, 0.8333, 0.3654], ["C", 0.5, 0.3333, 0.3654], ["C", 0.6667, 0.6667, 0.3654], ["C", 0.8333, 0.0, 0.3654], ["C", 0.6667, 0.1667, 0.3654], ["C", 0.8333, 0.5, 0.3654], ["C", 0.0, 0.8333, 0.3654], ["C", 0.0, 0.3333, 0.3654], ["H", 0.1667, 0.6667, 0.342], ["H", 0.3333, 0.0, 0.342], ["H", 0.1667, 0.1667, 0.342], ["H", 0.3333, 0.5, 0.342], ["H", 0.5, 0.8333, 0.342], ["H", 0.5, 0.3333, 0.342], ["H", 0.6667, 0.6667, 0.342], ["H", 0.8333, 0.0, 0.342], ["H", 0.6667, 0.1667, 0.342], ["H", 0.8333, 0.5, 0.342], ["H", 0.0, 0.8333, 0.342], ["H", 0.0, 0.3333, 0.342], ["Si", 0.0029, 0.498, 0.0003], ["Si", 0.1594, 0.8263, 0.9973], ["Si", 0.0093, 0.0071, 0.9976], ["Si", 0.165, 0.3345, 0.0032], ["Si", 0.3368, 0.6703, 0.0012], ["Si", 0.3341, 0.1644, 0.0027], ["Si", 0.4885, 0.4955, 0.9987], ["Si", 0.6675, 0.8346, 0.0005], ["Si", 0.498, 0.9962, 0.9997], ["Si", 0.6609, 0.3385, 0.9994], ["Si", 0.8306, 0.6617, 0.9979], ["Si", 0.8324, 0.1751, 0.998], ["C", 0.1667, 0.6671, 0.0131], ["C", 0.3288, 0.9924, 0.0131], ["C", 0.1678, 0.1674, 0.0149], ["C", 0.3317, 0.5024, 0.015], ["C", 0.5026, 0.8353, 0.0154], ["C", 0.4968, 0.3352, 0.0145], ["C", 0.6632, 0.6625, 0.0117], ["C", 0.8377, 0.0056, 0.0108], ["C", 0.6625, 0.1687, 0.012], ["C", 0.834, 0.4992, 0.0132], ["C", 0.9966, 0.8327, 0.0114], ["C", 0.9971, 0.3317, 0.015], ["Si", 0.1667, 0.6672, 0.0548], ["Si", 0.3321, 0.9974, 0.0548], ["Si", 0.1663, 0.1662, 0.0557], ["Si", 0.3338, 0.5008, 0.0557], ["Si", 0.5005, 0.8338, 0.0557], ["Si", 0.4998, 0.3343, 0.0554], ["Si", 0.6658, 0.6654, 0.0543], ["Si", 0.8348, 0.0017, 0.054], ["Si", 0.666, 0.1671, 0.0544], ["Si", 0.8334, 0.4999, 0.0547], ["Si", 0.9993, 0.8332, 0.054], ["Si", 0.9988, 0.3328, 0.0556], ["C", 0.1667, 0.5, 0.0687], ["C", 0.3333, 0.8333, 0.0687], ["C", 0.1667, 1.0, 0.0687], ["C", 0.3333, 0.3333, 0.0687], ["C", 0.5, 0.6667, 0.0687], ["C", 0.5, 0.1667, 0.0687], ["C", 0.6667, 0.5, 0.0687], ["C", 0.8333, 0.8333, 0.0687], ["C", 0.6667, 1.0, 0.0687], ["C", 0.8333, 0.3333, 0.0687], ["C", 0.0, 0.6667, 0.0687], ["C", 0.0, 0.1667, 0.0687], ["Si", 0.1667, 0.5, 0.1102], ["Si", 0.3333, 0.8333, 0.1102], ["Si", 0.1667, 1.0, 0.1102], ["Si", 0.3333, 0.3333, 0.1102], ["Si", 0.5, 0.6667, 0.1102], ["Si", 0.5, 0.1667, 0.1102], ["Si", 0.6667, 0.5, 0.1102], ["Si", 0.8333, 0.8333, 0.1102], ["Si", 0.6667, 1.0, 0.1102], ["Si", 0.8333, 0.3333, 0.1102], ["Si", 0.0, 0.6667, 0.1102], ["Si", 0.0, 0.1667, 0.1102], ["C", 0.1667, 0.6667, 0.124], ["C", 0.3333, 0.0, 0.124], ["C", 0.1667, 0.1667, 0.124], ["C", 0.3333, 0.5, 0.124], ["C", 0.5, 0.8333, 0.124], ["C", 0.5, 0.3333, 0.124], ["C", 0.6667, 0.6667, 0.124], ["C", 0.8333, 0.0, 0.124], ["C", 0.6667, 0.1667, 0.124], ["C", 0.8333, 0.5, 0.124], ["C", 0.0, 0.8333, 0.124], ["C", 0.0, 0.3333, 0.124], ["Si", 0.1667, 0.6667, 0.1653], ["Si", 0.3333, 0.0, 0.1653], ["Si", 0.1667, 0.1667, 0.1653], ["Si", 0.3333, 0.5, 0.1653], ["Si", 0.5, 0.8333, 0.1653], ["Si", 0.5, 0.3333, 0.1653], ["Si", 0.6667, 0.6667, 0.1653], ["Si", 0.8333, 0.0, 0.1653], ["Si", 0.6667, 0.1667, 0.1653], ["Si", 0.8333, 0.5, 0.1653], ["Si", 0.0, 0.8333, 0.1653], ["Si", 0.0, 0.3333, 0.1653], ["C", 1.0, 0.5, 0.1789], ["C", 0.1667, 0.8333, 0.1789], ["C", 0.0, 0.0, 0.1789], ["C", 0.1667, 0.3333, 0.1789], ["C", 0.3333, 0.6667, 0.1789], ["C", 0.3333, 0.1667, 0.1789], ["C", 0.5, 0.5, 0.1789], ["C", 0.6667, 0.8333, 0.1789], ["C", 0.5, 1.0, 0.1789], ["C", 0.6667, 0.3333, 0.1789], ["C", 0.8333, 0.6667, 0.1789], ["C", 0.8333, 0.1667, 0.1789], ["Si", 1.0, 0.5, 0.2204], ["Si", 0.1667, 0.8333, 0.2204], ["Si", 0.0, 0.0, 0.2204], ["Si", 0.1667, 0.3333, 0.2204], ["Si", 0.3333, 0.6667, 0.2204], ["Si", 0.3333, 0.1667, 0.2204], ["Si", 0.5, 0.5, 0.2204], ["Si", 0.6667, 0.8333, 0.2204], ["Si", 0.5, 1.0, 0.2204], ["Si", 0.6667, 0.3333, 0.2204], ["Si", 0.8333, 0.6667, 0.2204], ["Si", 0.8333, 0.1667, 0.2204], ["C", 0.1667, 0.6667, 0.2342], ["C", 0.3333, 0.0, 0.2342], ["C", 0.1667, 0.1667, 0.2342], ["C", 0.3333, 0.5, 0.2342], ["C", 0.5, 0.8333, 0.2342], ["C", 0.5, 0.3333, 0.2342], ["C", 0.6667, 0.6667, 0.2342], ["C", 0.8333, 0.0, 0.2342], ["C", 0.6667, 0.1667, 0.2342], ["C", 0.8333, 0.5, 0.2342], ["C", 0.0, 0.8333, 0.2342], ["C", 0.0, 0.3333, 0.2342], ["H", 0.1667, 0.6667, 0.2576], ["H", 0.3333, 0.0, 0.2576], ["H", 0.1667, 0.1667, 0.2576], ["H", 0.3333, 0.5, 0.2576], ["H", 0.5, 0.8333, 0.2576], ["H", 0.5, 0.3333, 0.2576], ["H", 0.6667, 0.6667, 0.2576], ["H", 0.8333, 0.0, 0.2576], ["H", 0.6667, 0.1667, 0.2576], ["H", 0.8333, 0.5, 0.2576], ["H", 0.0, 0.8333, 0.2576], ["H", 0.0, 0.3333, 0.2576], ["Si", 0.2985, 0.4027, 0.9441], ["Si", 0.0705, 0.1302, 0.8578], ["O", 0.8432, 0.0183, 0.7995], ["O", 0.3145, 0.4595, 0.6774], ["Si", 0.1409, 0.8213, 0.9256], ["Si", 0.5842, 0.0991, 0.6718], ["O", 0.5958, 0.7733, 0.7952], ["O", 0.5377, 0.3532, 0.7424], ["O", 0.2384, 0.7553, 0.9132], ["Si", 0.5853, 0.477, 0.7178], ["O", 0.6545, 0.5238, 0.8549], ["Si", 0.7418, 0.4949, 0.9409], ["O", 0.8995, 0.0747, 0.8564], ["O", 0.989, 0.3188, 0.9148], ["O", 0.8465, 0.2475, 0.8257], ["O", 0.0789, 0.6132, 0.7347], ["O", 0.275, 0.0129, 0.8133], ["O", 0.3622, 0.6881, 0.9656], ["Si", 0.9957, 0.0205, 0.6703], ["O", 0.6724, 0.5369, 0.9142], ["Be", 0.0844, 0.2973, 0.7014], ["O", 0.1092, 0.7523, 0.7926], ["O", 0.2172, 0.995, 0.9216], ["O", 0.0462, 0.3883, 0.6736], ["O", 0.5783, 0.1134, 0.7368], ["O", 0.5555, 0.4082, 0.6845], ["O", 0.1856, 0.7983, 0.8597], ["O", 0.5605, 0.7079, 0.6813], ["O", 0.8523, 0.7022, 0.7811], ["Si", 0.2434, 0.7101, 0.8792], ["O", 0.1645, 0.3332, 0.6313], ["O", 0.1592, 0.8182, 0.6345], ["O", 0.9517, 0.4647, 0.6333], ["O", 0.5615, 0.4867, 0.7975], ["O", 0.4227, 0.2746, 0.8366], ["Si", 0.5015, 0.3398, 0.7771], ["O", 0.6459, 0.3643, 0.9645], ["O", 0.3585, 0.8049, 0.8046], ["O", 0.1433, 0.5345, 0.8754], ["O", 0.0061, 0.7634, 0.9011], ["Si", 0.2095, 0.1059, 0.944], ["O", 0.9472, 0.7532, 0.8382], ["O", 0.6093, 0.9697, 0.6828], ["Si", 0.6311, 0.5885, 0.884], ["O", 0.0621, 0.9154, 0.6749], ["O", 0.4068, 0.7567, 0.8685], ["Si", 0.1907, 0.5532, 0.7343], ["O", 0.2662, 0.8736, 0.7112], ["O", 0.086, 0.466, 0.8019], ["O", 0.053, 0.0313, 0.9621], ["O", 0.145, 0.2819, 0.8758], ["Si", 0.5435, 0.8858, 0.8071], ["Si", 0.269, 0.8942, 0.7912], ["Be", 0.7597, 0.8886, 0.7801], ["O", 0.1353, 0.8032, 0.9614], ["O", 0.5769, 0.2478, 0.7879], ["Be", 0.5506, 0.4222, 0.8328], ["O", 0.1216, 0.3849, 0.7287], ["O", 0.5066, 0.5013, 0.634], ["O", 0.3653, 0.5568, 0.8153], ["O", 0.5243, 0.8222, 0.9175], ["Si", 0.5148, 0.3684, 0.6502], ["O", 0.4515, 0.4791, 0.9628], ["O", 0.5975, 0.0132, 0.7834], ["Si", 0.2921, 0.1752, 0.8154], ["O", 0.8539, 0.1851, 0.6339], ["O", 0.2618, 0.2552, 0.9266], ["Si", 0.6689, 0.8685, 0.6702], ["O", 0.6672, 0.8566, 0.635], ["O", 0.8234, 0.2897, 0.7712], ["O", 0.1416, 0.1637, 0.8253], ["O", 0.4592, 0.0992, 0.6922], ["O", 0.875, 0.6945, 0.6369], ["O", 0.2594, 0.4892, 0.9204], ["Si", 0.4082, 0.0141, 0.7253], ["Si", 0.0249, 0.7705, 0.6571], ["O", 0.8247, 0.64, 0.962], ["Si", 0.8458, 0.7452, 0.7465], ["Si", 0.9069, 0.3759, 0.8018], ["Si", 0.0513, 0.8288, 0.8669], ["O", 0.3385, 0.1556, 0.9676], ["O", 0.1673, 0.3417, 0.9679], ["Si", 0.9445, 0.6795, 0.8065], ["O", 0.8297, 0.9278, 0.6812], ["O", 0.6493, 0.3594, 0.6342], ["Si", 0.8083, 0.0779, 0.8287], ["O", 0.5241, 0.0497, 0.638], ["O", 0.0895, 0.9959, 0.8694], ["O", 0.6877, 0.7678, 0.8809], ["O", 0.3337, 0.9716, 0.7598], ["O", 0.4974, 0.9705, 0.9638], ["O", 0.7444, 0.2537, 0.6748], ["O", 0.651, 0.8356, 0.9651], ["Si", 0.2041, 0.4613, 0.654], ["O", 0.3285, 0.2433, 0.7821], ["O", 0.632, 0.9699, 0.8362], ["Si", 0.9182, 0.3567, 0.9419], ["Si", 0.2539, 0.5823, 0.7978], ["Si", 0.6493, 0.1702, 0.7693], ["Si", 0.0961, 0.749, 0.7155], ["Si", 0.89, 0.3227, 0.6549], ["O", 0.0751, 0.1667, 0.6878], ["Si", 0.4194, 0.596, 0.6985], ["O", 0.0072, 0.8129, 0.7324], ["O", 0.2881, 0.6095, 0.7639], ["O", 0.7478, 0.6043, 0.7249], ["Si", 0.1357, 0.4034, 0.8953], ["O", 0.2786, 0.6158, 0.6363], ["O", 0.8747, 0.5052, 0.81], ["Be", 0.5148, 0.6057, 0.8018], ["O", 0.8365, 0.2104, 0.9626], ["O", 0.3695, 0.2197, 0.6372], ["O", 0.8305, 0.4254, 0.9257], ["O", 0.7838, 0.8523, 0.7493], ["Si", 0.5057, 0.8294, 0.9516], ["O", 0.3139, 0.6522, 0.7096], ["O", 0.4728, 0.5342, 0.7245], ["O", 0.0284, 0.6721, 0.6835], ["Si", 0.5217, 0.7349, 0.8884], ["O", 0.9988, 0.0272, 0.6343], ["O", 0.4652, 0.5596, 0.8887], ["O", 0.0151, 0.4886, 0.9649]]}, "structure_after_r2scan": {"lattice_angstrom": [[9.228, 5.328, 0.0], [-9.228, 5.328, 0.0], [0.0, 0.0, 45.703]], "sites_fractional": [["Si", 0.9909, 0.4947, 0.5983], ["Si", 0.1673, 0.834, 0.5994], ["Si", 0.0012, 0.006, 0.5996], ["Si", 0.1679, 0.3337, 0.5964], ["Si", 0.3228, 0.659, 0.601], ["Si", 0.3387, 0.1762, 0.6012], ["Si", 0.5027, 0.5038, 0.5985], ["Si", 0.6661, 0.8372, 0.6002], ["Si", 0.5052, 0.0101, 0.6029], ["Si", 0.665, 0.3402, 0.5985], ["Si", 0.8419, 0.6747, 0.6011], ["Si", 0.8375, 0.17, 0.5983], ["C", 0.162, 0.6643, 0.5862], ["C", 0.3362, 0.005, 0.5884], ["C", 0.1696, 0.1679, 0.5857], ["C", 0.3358, 0.5033, 0.5852], ["C", 0.4946, 0.8341, 0.589], ["C", 0.4997, 0.3368, 0.5843], ["C", 0.6714, 0.6721, 0.5873], ["C", 0.8325, 0.0015, 0.5856], ["C", 0.6693, 0.172, 0.5866], ["C", 0.8319, 0.5051, 0.5854], ["C", 0.0033, 0.8394, 0.586], ["C", 0.0013, 0.3352, 0.5842], ["Si", 0.1657, 0.6657, 0.5447], ["Si", 0.3342, 0.0013, 0.5456], ["Si", 0.1677, 0.1662, 0.5444], ["Si", 0.3342, 0.5011, 0.5442], ["Si", 0.4982, 0.8333, 0.5458], ["Si", 0.4995, 0.3335, 0.544], ["Si", 0.6682, 0.6677, 0.5451], ["Si", 0.8331, 1.0, 0.5445], ["Si", 0.6667, 0.1673, 0.5449], ["Si", 0.8329, 0.5013, 0.5443], ["Si", 0.0003, 0.8343, 0.5447], ["Si", 0.9999, 0.3336, 0.5437], ["C", 0.1667, 0.5, 0.5309], ["C", 0.3333, 0.8333, 0.5309], ["C", 0.1667, 1.0, 0.5309], ["C", 0.3333, 0.3333, 0.5309], ["C", 0.5, 0.6667, 0.5309], ["C", 0.5, 0.1667, 0.5309], ["C", 0.6667, 0.5, 0.5309], ["C", 0.8333, 0.8333, 0.5309], ["C", 0.6667, 1.0, 0.5309], ["C", 0.8333, 0.3333, 0.5309], ["C", 0.0, 0.6667, 0.5309], ["C", 0.0, 0.1667, 0.5309], ["Si", 0.1667, 0.5, 0.4894], ["Si", 0.3333, 0.8333, 0.4894], ["Si", 0.1667, 1.0, 0.4894], ["Si", 0.3333, 0.3333, 0.4894], ["Si", 0.5, 0.6667, 0.4894], ["Si", 0.5, 0.1667, 0.4894], ["Si", 0.6667, 0.5, 0.4894], ["Si", 0.8333, 0.8333, 0.4894], ["Si", 0.6667, 1.0, 0.4894], ["Si", 0.8333, 0.3333, 0.4894], ["Si", 0.0, 0.6667, 0.4894], ["Si", 0.0, 0.1667, 0.4894], ["C", 0.1667, 0.6667, 0.4756], ["C", 0.3333, 0.0, 0.4756], ["C", 0.1667, 0.1667, 0.4756], ["C", 0.3333, 0.5, 0.4756], ["C", 0.5, 0.8333, 0.4756], ["C", 0.5, 0.3333, 0.4756], ["C", 0.6667, 0.6667, 0.4756], ["C", 0.8333, 0.0, 0.4756], ["C", 0.6667, 0.1667, 0.4756], ["C", 0.8333, 0.5, 0.4756], ["C", 0.0, 0.8333, 0.4756], ["C", 0.0, 0.3333, 0.4756], ["Si", 0.1667, 0.6667, 0.4343], ["Si", 0.3333, 0.0, 0.4343], ["Si", 0.1667, 0.1667, 0.4343], ["Si", 0.3333, 0.5, 0.4343], ["Si", 0.5, 0.8333, 0.4343], ["Si", 0.5, 0.3333, 0.4343], ["Si", 0.6667, 0.6667, 0.4343], ["Si", 0.8333, 0.0, 0.4343], ["Si", 0.6667, 0.1667, 0.4343], ["Si", 0.8333, 0.5, 0.4343], ["Si", 0.0, 0.8333, 0.4343], ["Si", 0.0, 0.3333, 0.4343], ["C", 1.0, 0.5, 0.4207], ["C", 0.1667, 0.8333, 0.4207], ["C", 0.0, 0.0, 0.4207], ["C", 0.1667, 0.3333, 0.4207], ["C", 0.3333, 0.6667, 0.4207], ["C", 0.3333, 0.1667, 0.4207], ["C", 0.5, 0.5, 0.4207], ["C", 0.6667, 0.8333, 0.4207], ["C", 0.5, 1.0, 0.4207], ["C", 0.6667, 0.3333, 0.4207], ["C", 0.8333, 0.6667, 0.4207], ["C", 0.8333, 0.1667, 0.4207], ["Si", 1.0, 0.5, 0.3792], ["Si", 0.1667, 0.8333, 0.3792], ["Si", 0.0, 0.0, 0.3792], ["Si", 0.1667, 0.3333, 0.3792], ["Si", 0.3333, 0.6667, 0.3792], ["Si", 0.3333, 0.1667, 0.3792], ["Si", 0.5, 0.5, 0.3792], ["Si", 0.6667, 0.8333, 0.3792], ["Si", 0.5, 1.0, 0.3792], ["Si", 0.6667, 0.3333, 0.3792], ["Si", 0.8333, 0.6667, 0.3792], ["Si", 0.8333, 0.1667, 0.3792], ["C", 0.1667, 0.6667, 0.3654], ["C", 0.3333, 0.0, 0.3654], ["C", 0.1667, 0.1667, 0.3654], ["C", 0.3333, 0.5, 0.3654], ["C", 0.5, 0.8333, 0.3654], ["C", 0.5, 0.3333, 0.3654], ["C", 0.6667, 0.6667, 0.3654], ["C", 0.8333, 0.0, 0.3654], ["C", 0.6667, 0.1667, 0.3654], ["C", 0.8333, 0.5, 0.3654], ["C", 0.0, 0.8333, 0.3654], ["C", 0.0, 0.3333, 0.3654], ["H", 0.1667, 0.6667, 0.342], ["H", 0.3333, 0.0, 0.342], ["H", 0.1667, 0.1667, 0.342], ["H", 0.3333, 0.5, 0.342], ["H", 0.5, 0.8333, 0.342], ["H", 0.5, 0.3333, 0.342], ["H", 0.6667, 0.6667, 0.342], ["H", 0.8333, 0.0, 0.342], ["H", 0.6667, 0.1667, 0.342], ["H", 0.8333, 0.5, 0.342], ["H", 0.0, 0.8333, 0.342], ["H", 0.0, 0.3333, 0.342], ["Si", 0.0034, 0.4948, 0.0005], ["Si", 0.1603, 0.8233, 0.9978], ["Si", 0.0095, 0.0035, 0.9979], ["Si", 0.1653, 0.3312, 0.0033], ["Si", 0.3367, 0.667, 0.0014], ["Si", 0.3346, 0.1614, 0.0028], ["Si", 0.4887, 0.4923, 0.9989], ["Si", 0.6679, 0.8316, 0.0006], ["Si", 0.4986, 0.9934, 0.9996], ["Si", 0.6615, 0.3349, 0.9998], ["Si", 0.8309, 0.6583, 0.9979], ["Si", 0.8327, 0.1714, 0.9986], ["C", 0.167, 0.6642, 0.0133], ["C", 0.3299, 0.9902, 0.0132], ["C", 0.1683, 0.1647, 0.0151], ["C", 0.3318, 0.4996, 0.015], ["C", 0.5029, 0.8326, 0.0154], ["C", 0.4973, 0.3323, 0.0145], ["C", 0.6639, 0.6601, 0.0117], ["C", 0.838, 0.0025, 0.011], ["C", 0.6628, 0.1657, 0.0122], ["C", 0.8347, 0.4966, 0.0133], ["C", 0.9968, 0.8296, 0.0115], ["C", 0.9978, 0.3291, 0.0151], ["Si", 0.1667, 0.6666, 0.0548], ["Si", 0.3323, 0.997, 0.0548], ["Si", 0.1664, 0.1658, 0.0556], ["Si", 0.3337, 0.5004, 0.0557], ["Si", 0.5003, 0.8334, 0.0557], ["Si", 0.4996, 0.3338, 0.0553], ["Si", 0.6657, 0.6647, 0.0542], ["Si", 0.8349, 0.0012, 0.054], ["Si", 0.6658, 0.1665, 0.0544], ["Si", 0.8336, 0.4994, 0.0547], ["Si", 0.9992, 0.8326, 0.054], ["Si", 0.9989, 0.3323, 0.0556], ["C", 0.1667, 0.5, 0.0687], ["C", 0.3333, 0.8333, 0.0687], ["C", 0.1667, 1.0, 0.0687], ["C", 0.3333, 0.3333, 0.0687], ["C", 0.5, 0.6667, 0.0687], ["C", 0.5, 0.1667, 0.0687], ["C", 0.6667, 0.5, 0.0687], ["C", 0.8333, 0.8333, 0.0687], ["C", 0.6667, 1.0, 0.0687], ["C", 0.8333, 0.3333, 0.0687], ["C", 0.0, 0.6667, 0.0687], ["C", 0.0, 0.1667, 0.0687], ["Si", 0.1667, 0.5, 0.1102], ["Si", 0.3333, 0.8333, 0.1102], ["Si", 0.1667, 1.0, 0.1102], ["Si", 0.3333, 0.3333, 0.1102], ["Si", 0.5, 0.6667, 0.1102], ["Si", 0.5, 0.1667, 0.1102], ["Si", 0.6667, 0.5, 0.1102], ["Si", 0.8333, 0.8333, 0.1102], ["Si", 0.6667, 1.0, 0.1102], ["Si", 0.8333, 0.3333, 0.1102], ["Si", 0.0, 0.6667, 0.1102], ["Si", 0.0, 0.1667, 0.1102], ["C", 0.1667, 0.6667, 0.124], ["C", 0.3333, 0.0, 0.124], ["C", 0.1667, 0.1667, 0.124], ["C", 0.3333, 0.5, 0.124], ["C", 0.5, 0.8333, 0.124], ["C", 0.5, 0.3333, 0.124], ["C", 0.6667, 0.6667, 0.124], ["C", 0.8333, 0.0, 0.124], ["C", 0.6667, 0.1667, 0.124], ["C", 0.8333, 0.5, 0.124], ["C", 0.0, 0.8333, 0.124], ["C", 0.0, 0.3333, 0.124], ["Si", 0.1667, 0.6667, 0.1653], ["Si", 0.3333, 0.0, 0.1653], ["Si", 0.1667, 0.1667, 0.1653], ["Si", 0.3333, 0.5, 0.1653], ["Si", 0.5, 0.8333, 0.1653], ["Si", 0.5, 0.3333, 0.1653], ["Si", 0.6667, 0.6667, 0.1653], ["Si", 0.8333, 0.0, 0.1653], ["Si", 0.6667, 0.1667, 0.1653], ["Si", 0.8333, 0.5, 0.1653], ["Si", 0.0, 0.8333, 0.1653], ["Si", 0.0, 0.3333, 0.1653], ["C", 1.0, 0.5, 0.1789], ["C", 0.1667, 0.8333, 0.1789], ["C", 0.0, 0.0, 0.1789], ["C", 0.1667, 0.3333, 0.1789], ["C", 0.3333, 0.6667, 0.1789], ["C", 0.3333, 0.1667, 0.1789], ["C", 0.5, 0.5, 0.1789], ["C", 0.6667, 0.8333, 0.1789], ["C", 0.5, 1.0, 0.1789], ["C", 0.6667, 0.3333, 0.1789], ["C", 0.8333, 0.6667, 0.1789], ["C", 0.8333, 0.1667, 0.1789], ["Si", 1.0, 0.5, 0.2204], ["Si", 0.1667, 0.8333, 0.2204], ["Si", 0.0, 0.0, 0.2204], ["Si", 0.1667, 0.3333, 0.2204], ["Si", 0.3333, 0.6667, 0.2204], ["Si", 0.3333, 0.1667, 0.2204], ["Si", 0.5, 0.5, 0.2204], ["Si", 0.6667, 0.8333, 0.2204], ["Si", 0.5, 1.0, 0.2204], ["Si", 0.6667, 0.3333, 0.2204], ["Si", 0.8333, 0.6667, 0.2204], ["Si", 0.8333, 0.1667, 0.2204], ["C", 0.1667, 0.6667, 0.2342], ["C", 0.3333, 0.0, 0.2342], ["C", 0.1667, 0.1667, 0.2342], ["C", 0.3333, 0.5, 0.2342], ["C", 0.5, 0.8333, 0.2342], ["C", 0.5, 0.3333, 0.2342], ["C", 0.6667, 0.6667, 0.2342], ["C", 0.8333, 0.0, 0.2342], ["C", 0.6667, 0.1667, 0.2342], ["C", 0.8333, 0.5, 0.2342], ["C", 0.0, 0.8333, 0.2342], ["C", 0.0, 0.3333, 0.2342], ["H", 0.1667, 0.6667, 0.2576], ["H", 0.3333, 0.0, 0.2576], ["H", 0.1667, 0.1667, 0.2576], ["H", 0.3333, 0.5, 0.2576], ["H", 0.5, 0.8333, 0.2576], ["H", 0.5, 0.3333, 0.2576], ["H", 0.6667, 0.6667, 0.2576], ["H", 0.8333, 0.0, 0.2576], ["H", 0.6667, 0.1667, 0.2576], ["H", 0.8333, 0.5, 0.2576], ["H", 0.0, 0.8333, 0.2576], ["H", 0.0, 0.3333, 0.2576], ["Si", 0.2974, 0.3938, 0.9443], ["Si", 0.0713, 0.113, 0.8587], ["O", 0.8389, 0.9884, 0.8018], ["O", 0.3136, 0.4576, 0.6782], ["Si", 0.1428, 0.8116, 0.9263], ["Si", 0.5858, 0.0898, 0.6722], ["O", 0.5896, 0.7482, 0.797], ["O", 0.5255, 0.3272, 0.7421], ["O", 0.2395, 0.7443, 0.9139], ["Si", 0.5804, 0.4551, 0.7182], ["O", 0.6458, 0.5045, 0.8547], ["Si", 0.7441, 0.4878, 0.9411], ["O", 0.8993, 0.0523, 0.8582], ["O", 0.9876, 0.3062, 0.9155], ["O", 0.8402, 0.2191, 0.8275], ["O", 0.0807, 0.6011, 0.7345], ["O", 0.2686, 0.9869, 0.8137], ["O", 0.3627, 0.6839, 0.9658], ["Si", 0.998, 0.0139, 0.6705], ["O", 0.6746, 0.5264, 0.914], ["Be", 0.086, 0.2925, 0.701], ["O", 0.1081, 0.7232, 0.7944], ["O", 0.2175, 0.9851, 0.9221], ["O", 0.0467, 0.3831, 0.674], ["O", 0.577, 0.0882, 0.7384], ["O", 0.5509, 0.3923, 0.6845], ["O", 0.1865, 0.7831, 0.8603], ["O", 0.5647, 0.7001, 0.6824], ["O", 0.8515, 0.6741, 0.7822], ["Si", 0.2418, 0.6942, 0.8801], ["O", 0.1676, 0.3314, 0.6318], ["O", 0.1591, 0.8143, 0.6348], ["O", 0.9523, 0.4607, 0.6337], ["O", 0.5547, 0.4614, 0.7974], ["O", 0.4205, 0.2479, 0.8367], ["Si", 0.4953, 0.3148, 0.777], ["O", 0.6472, 0.3587, 0.9647], ["O", 0.3577, 0.783, 0.807], ["O", 0.1383, 0.5192, 0.8759], ["O", 0.0073, 0.7495, 0.9019], ["Si", 0.2092, 0.0972, 0.9442], ["O", 0.9458, 0.7312, 0.8393], ["O", 0.614, 0.9622, 0.6828], ["Si", 0.628, 0.5725, 0.884], ["O", 0.0636, 0.9085, 0.6757], ["O", 0.4031, 0.7362, 0.8691], ["Si", 0.1937, 0.5429, 0.7353], ["O", 0.2608, 0.863, 0.7112], ["O", 0.0807, 0.4349, 0.804], ["O", 0.0536, 0.0246, 0.9624], ["O", 0.1426, 0.2667, 0.8762], ["Si", 0.5404, 0.8626, 0.8092], ["Si", 0.2671, 0.867, 0.7925], ["Be", 0.753, 0.8603, 0.782], ["O", 0.1361, 0.7956, 0.962], ["O", 0.5754, 0.2277, 0.7879], ["Be", 0.5453, 0.3972, 0.8331], ["O", 0.1261, 0.376, 0.7288], ["O", 0.5065, 0.4945, 0.6344], ["O", 0.3602, 0.5276, 0.8167], ["O", 0.5241, 0.8106, 0.9176], ["Si", 0.514, 0.3602, 0.6499], ["O", 0.4502, 0.4725, 0.9629], ["O", 0.5954, 0.9925, 0.7861], ["Si", 0.288, 0.1495, 0.8159], ["O", 0.8551, 0.1816, 0.6341], ["O", 0.2602, 0.2462, 0.9267], ["Si", 0.6713, 0.8593, 0.6703], ["O", 0.666, 0.8465, 0.6353], ["O", 0.8216, 0.2644, 0.7731], ["O", 0.1405, 0.1442, 0.8261], ["O", 0.4628, 0.0848, 0.6938], ["O", 0.8754, 0.6908, 0.6371], ["O", 0.2567, 0.4788, 0.9205], ["Si", 0.4073, 0.9935, 0.7264], ["Si", 0.0248, 0.7645, 0.6573], ["O", 0.8248, 0.6337, 0.962], ["Si", 0.8407, 0.7183, 0.748], ["Si", 0.9021, 0.3482, 0.8039], ["Si", 0.0518, 0.8117, 0.8676], ["O", 0.3384, 0.1499, 0.9677], ["O", 0.1668, 0.3348, 0.968], ["Si", 0.9432, 0.6536, 0.8081], ["O", 0.8319, 0.9182, 0.6813], ["O", 0.6501, 0.3542, 0.6342], ["Si", 0.8051, 0.0504, 0.8307], ["O", 0.5249, 0.0433, 0.6384], ["O", 0.0922, 0.9794, 0.87], ["O", 0.6839, 0.751, 0.8806], ["O", 0.333, 0.9393, 0.7608], ["O", 0.4987, 0.966, 0.9637], ["O", 0.7446, 0.2469, 0.6751], ["O", 0.6513, 0.8316, 0.9652], ["Si", 0.2056, 0.4594, 0.6542], ["O", 0.3232, 0.2158, 0.7825], ["O", 0.6296, 0.9432, 0.8385], ["Si", 0.9193, 0.3488, 0.9424], ["Si", 0.2471, 0.5518, 0.7997], ["Si", 0.6475, 0.1463, 0.7707], ["Si", 0.0928, 0.7354, 0.7156], ["Si", 0.8902, 0.3185, 0.6551], ["O", 0.0748, 0.16, 0.688], ["Si", 0.4238, 0.5889, 0.6997], ["O", 0.001, 0.7933, 0.7333], ["O", 0.2808, 0.5895, 0.7661], ["O", 0.7441, 0.5764, 0.7266], ["Si", 0.1327, 0.3884, 0.8957], ["O", 0.2796, 0.6134, 0.6366], ["O", 0.873, 0.4794, 0.8123], ["Be", 0.5098, 0.5804, 0.8027], ["O", 0.8362, 0.2044, 0.9632], ["O", 0.369, 0.2127, 0.6371], ["O", 0.8327, 0.418, 0.9261], ["O", 0.7745, 0.8213, 0.7514], ["Si", 0.5062, 0.8242, 0.9517], ["O", 0.3256, 0.65, 0.7128], ["O", 0.474, 0.5195, 0.7249], ["O", 0.0254, 0.6624, 0.6834], ["Si", 0.5197, 0.7186, 0.8893], ["O", 0.0017, 0.0219, 0.6347], ["O", 0.4632, 0.543, 0.8902], ["O", 0.0165, 0.4824, 0.9651]]}, "definitions": "The barrier for holes is the channel's valence edge less the insulator's, and that for electrons is the insulator's conduction edge less the channel's. By our own rule, the glass's valence edge passes over one filled level for every 20 anions, which in oxides usually puts it 0.2 to 0.7 eV under the highest, and with nitrogen can put it further. Its conduction edge passes over up to as many empty levels that are spread over fewer than ten atoms.", "run_times": ["r²SCAN and HSE06 on the channel's crystal (8 atoms): 8 s on 16 vCPUs (Intel Xeon).", "melt, quench and vibrations of the glass with PET-MAD, 6 runs (116 atoms): 2,391 to 2,605 s each on 4 vCPUs (AMD EPYC).", "r²SCAN relaxation of the glass in the DFT code, 6 runs (116 atoms): 122 to 390 s each on 16 vCPUs (AMD EPYC, Intel Xeon).", "levels of the glass in the DFT code, once with HSE06 and twice with dielectric-dependent PBE0, 6 runs (116 atoms): 245 to 318 s each on 16 vCPUs (AMD EPYC, Intel Xeon).", "melt and quench of the insulator on the channel with PET-MAD, 10 runs (290 atoms): 1,322 to 1,901 s each on 16 vCPUs (AMD EPYC).", "r²SCAN relaxation of the stack in the DFT code, 10 runs (386 atoms): 154 to 470 s each on 16 vCPUs (Intel Xeon)."]}